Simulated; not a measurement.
{"material": "amorphous B₄₂Si₃₀N₂₁H₇ at 2.657 g/cm³", "nominal_atomic_percent": {"B": 42.0, "H": 7.0, "N": 21.0, "Si": 30.0}, "how_its_cells_were_made": "Learned potentials (NEPs) cooled 6 melts of about 105 atoms (starting temperature 3200 to 3400 K) at 6.9 to 29 K/ps, at the stated density. Of several coolings of each, the amorphous one of lowest energy was annealed by the learned potential PET-MAD. The amorphous ones were 6 from NEP89. VASP, in r²SCAN+rVV10 without spin, then relaxed each glass's atoms at 0 K. Springs hindered gas molecules from forming while it was hot. The density is an input. So fast a quench leaves far more dangling bonds than a real film has, and the composition may really crystallise or unmix.", "cell": "Number 1 of 6. One cell's values scatter about the glass's.", "atoms_in_the_cell": {"B": 43, "H": 7, "N": 22, "Si": 31}, "structure": {"method": "A learned potential's quench, last relaxed in r²SCAN+rVV10 by our DFT code.", "cubic_cell_side_angstrom": 10.104, "positions_angstrom": {"B": [[6.26, 9.1, 1.2], [3.74, 9.96, 2.41], [5.67, 9.22, 6.56], [6.81, 5.09, 0.58], [7.84, 6.02, 9.77], [2.88, 9.76, 3.91], [2.2, 6.51, 3.93], [6.26, 0.59, 7.21], [10.08, 8.8, 7.38], [6.52, 8.59, 5.09], [0.13, 1.69, 0.75], [5.67, 9.39, 9.68], [6.21, 5.98, 7.18], [6.46, 0.15, 5.46], [5.45, 0.24, 2.32], [10.08, 8.79, 4.09], [8.44, 9.05, 8.12], [6.58, 9.3, 8.26], [6.24, 3.61, 2.56], [1.82, 6.76, 5.64], [5.6, 3.92, 9.06], [4.37, 1.21, 1.35], [3.96, 9.18, 9.64], [7.74, 0.51, 8.16], [4.93, 8.1, 0.5], [3.44, 8.67, 1.16], [0.87, 0.54, 9.93], [5.98, 0.67, 0.68], [1.17, 7.96, 8.35], [0.63, 7.18, 6.85], [1.84, 4.85, 3.33], [8.01, 2.73, 4.08], [3.83, 7.02, 1.11], [3.04, 7.96, 4.58], [2.1, 7.58, 1.24], [0.95, 7.26, 10.08], [4.54, 0.67, 9.76], [7.48, 3.88, 8.25], [4.9, 8.62, 2.2], [1.43, 1.51, 8.72], [0.94, 5.51, 4.59], [9.41, 5.53, 4.66], [8.46, 3.7, 6.14]], "H": [[0.77, 3.84, 6.42], [8.3, 5.3, 8.92], [4.15, 2.33, 1.61], [7.97, 0.54, 3.51], [5.17, 5.85, 9.71], [4.33, 1.89, 4.29], [1.53, 4.31, 4.52]], "N": [[8.3, 4.96, 5.36], [5.73, 6.05, 4.12], [4.88, 4.04, 2.61], [7.7, 7.6, 5.18], [6.23, 4.61, 7.71], [4.35, 3.27, 8.44], [5.37, 4.97, 0.09], [6.67, 2.71, 3.6], [4.08, 4.46, 5.73], [6.82, 3.09, 9.22], [9.95, 4.73, 1.15], [8.68, 7.19, 2.09], [7.18, 4.24, 1.67], [2.71, 5.36, 8.15], [1.06, 2.38, 1.71], [2.77, 4.28, 0.61], [1.43, 2.95, 8.7], [3.14, 5.52, 3.38], [8.89, 2.19, 0.64], [8.73, 3.68, 7.58], [9.13, 3.12, 3.28], [8.26, 2.49, 5.5]], "Si": [[2.84, 3.91, 9.04], [3.26, 5.77, 6.58], [0.28, 3.94, 7.82], [8.74, 7.39, 6.7], [4.64, 1.51, 8.01], [8.99, 7.29, 3.79], [5.68, 1.29, 4.01], [0.08, 9.9, 5.71], [4.07, 5.06, 1.44], [2.69, 0.32, 0.57], [2.99, 8.59, 8.02], [9.41, 6.32, 0.74], [8.19, 0.9, 6.22], [1.08, 5.98, 8.5], [5.07, 7.69, 3.96], [3.75, 9.48, 5.77], [5.13, 3.47, 6.66], [2.58, 0.96, 7.06], [7.23, 7.28, 8.46], [7.49, 1.63, 9.85], [6.9, 6.03, 5.35], [1.58, 8.33, 3.08], [9.96, 9.0, 9.62], [8.23, 8.73, 1.39], [1.37, 4.06, 1.59], [4.89, 7.48, 7.11], [9.25, 0.03, 2.94], [8.77, 3.6, 1.66], [0.36, 1.99, 3.23], [1.81, 1.12, 4.88], [4.52, 4.85, 4.08]]}}, "density": {"method": "It's an input.", "g_per_cm3": 2.66}, "pressure": {"method": "The static pressure at that density, in r²SCAN+rVV10 by our DFT code.", "known_error": "It was within 1.5 GPa of VASP's in 19 films. It depends on the quench, and isn't a prediction of a deposited film's stress.", "gpa": 7.1}, "thermal_conductivity": {"method": "Calculated by the harmonic theory of Allen and Feldman, in r²SCAN+rVV10 without spin, by our plane-wave PAW DFT code. That relaxed the cell's atoms again at its volume, to 0.003 eV/Å, and found its force constants by perturbation theory, at 500 eV and the k-point (¼, ¼, ¼). They were interpolated to 4×4×4 wavevectors. The long-ranged forces of the Born charges are left out in this cell, where the filled and empty levels at that k-point, which may be a defect's, lie within 0.5 eV, and the levels there are smeared by 0.05 eV. A mode's diffusivity sums its couplings to the others by the heat flux, and we gave that sum's delta function a Gaussian's standard deviation of 1.8 meV, which is four spacings of the lower half of the modes. The modes have Bose–Einstein statistics, and the structure is frozen at every temperature. Anharmonicity, the long free paths of sound waves, any electrons' heat and a film's interfaces are left out.", "known_error": "It failed its check, and can read far too low. For 17 films of silicon nitride, silicon and carbon at room temperature, it gave a median 0.7 of the measured value, and 0.4 to 1.0 for eight in ten. It told them apart no better than one constant does. Hydrogenated silicon came out at a third of the measured value, and a bulk diamond-like carbon at under a tenth. Three carbon films read 0.8 to 1.5 at room temperature, and 0.4 to 0.9 at 100 K.", "cautions": ["Some of these results are doubtful; see the notes after them."], "at_300_k_w_per_m_k": 1.04, "along_x_y_and_z_at_300_k_w_per_m_k": [1.12, 0.903, 1.09], "by_temperature_w_per_m_k": {"100 K": 0.432, "150 K": 0.664, "200 K": 0.832, "250 K": 0.951, "300 K": 1.04, "400 K": 1.14, "500 K": 1.21, "600 K": 1.24}, "notes_on_the_results": {"cautions": ["In this cell, halving or doubling the Gaussian changes the value at 100 K by 17%."]}}, "run_times": ["r²SCAN+rVV10 relaxation, perturbation theory and Allen–Feldman sums in our DFT code (103 atoms): 394 s on 16 vCPUs (AMD EPYC)."]}